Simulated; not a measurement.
{"material": "amorphous Al₀.₉Ti₀.₁O₀.₉₄N₀.₄ on GaSb", "family": "amorphous insulators on silicon, germanium and other cubic channels", "design": {"channel": "GaSb", "host": "Al", "guest": "Ti", "share": 0.1, "nitrogen": 0.3}, "what": "one periodic stack of amorphous Al₀.₉Ti₀.₁O₀.₉₄N₀.₄ and GaSb(001), with two interfaces", "formula": "Al74Ga48Ti8N36O85Sb40", "method": "A stack is periodic, with two abrupt interfaces on GaSb(001), and has no native oxide, interlayer, hydrogen or fixed charge. Both of the channel's faces end in Ga. The insulator has just enough extra anions to take the electrons of the faces' cut bonds. The insulator was melted and quenched between the faces by the learned potential PET-MAD, with every mass set to 25 u, under restraints that keep the channel whole, its back bonds free of anions, the anions apart and the film unpolarised. Then r²SCAN relaxed it for up to about eight steps at one k-point, with the channel's inner planes held, and lined up the two sides by the potentials at their atoms. The insulator's edges are medians over 6 cells of the glass alone, which PET-MAD quenched and r²SCAN relaxed. They are from PBE0 with 1/ε∞ of exact exchange, in one snapshot of PET-MAD's zero-point and 300 K vibrations. The channel's edges are HSE06's at r²SCAN's lattice, with the valence edge raised as spin–orbit coupling raises r²SCAN's. The code is our DFT code, but for the channel's lattice and spin–orbit shift and the glass's ε∞, which are VASP's.", "check_against_measurements": {"summary": "This method failed its check, against internal photoemission from one group on 12 channels and photoemission from seven groups on silicon. Between channels, a change in the insulator's conduction edge over the channel's valence edge was 0.68 eV off (root mean square), where 0.5 was allowed and predicting no change gives 0.70. A change of insulator was 0.69 eV off for electrons, against 0.64, and 0.87 for holes, against 0.92. Without silica, both were about twice as far off as predicting no change. Against internal photoemission, the conduction edges of insulators other than silica lay 0.5 eV too low on silicon, on average, and 0.5 eV too high on germanium. Barriers for holes were 0.7 eV too high on average, and Al₂O₃'s and HfO₂'s on silicon 0.9 to 2.3 eV too high. Nine of the alloy channels weren't compared, SiGe among them. The channel's gap, which the barrier for electrons subtracts, is unchecked, as are the density, the permittivity and the bonds.", "properties": {}}, "caveats": ["The potential feels no long-range field, and it sets where the ions near the interface end up, and so the interface's dipole. Melting eight pairs again in r²SCAN moved their mean barriers by up to 0.7 eV, and the standard errors leave that out.", "A stack has a gap if r²SCAN gives it over 0.3 eV at its one k-point. The others are averaged in, and the mean is unsound if they are the majority.", "By our own rule, a cell is partly crystallised if its cations' strongest Bragg peak is over half a perfect crystal's. Glassy ones have 0.15 to 0.4 of it, and some lie between.", "The hybrid's gaps of these glasses can miss those of real films by about 2 eV either way. Silica's is 9.9 eV against a measured 8.9 (Afanas'ev and Stesmans, 2000)."], "against_photoemission": "This very pair wasn't compared. In the check's Al₂O₃ on GaSb, the insulator's conduction edge over the channel's valence edge is within 0.1 eV of one group's measured value, and the barrier for holes is 1.14 eV above what follows from that group's gap of the insulator. Nitrogen moves the valence edge, and this design may miss by another amount.", "this_stack": {"electron_barrier_ev": 2.085, "hole_barrier_ev": 2.78, "r2scan_gap_at_one_k_point_ev": 0.921}, "mean_of_all_stacks": {"electron_barrier_ev": 2.139, "hole_barrier_ev": 2.726, "percent_with_a_gap": 70.0}, "partly_crystallised": false, "strongest_bragg_peak_of_the_cations": 0.186, "mean_atom_of_the_channel_faces": {"bonds_to_insulator_anions": 1.625, "bonds_to_insulator_cations": 0.312, "bonds_along_the_face": 0.0, "share_with_under_four_bonds": 0.312}, "largest_force_left_ev_angstrom": 0.051, "quench_ps": 13.8, "structure_from_learned_potential": {"lattice_angstrom": [[12.272, 0.0, 0.0], [0.0, 12.272, 0.0], [0.0, 0.0, 34.66]], "sites_fractional": [["Ga", 0.9736, 0.9836, 0.4279], ["Ga", 0.2843, 0.2631, 0.4464], ["Ga", 0.0271, 0.5347, 0.4511], ["Ga", 0.2221, 0.721, 0.4461], ["Ga", 0.5452, 0.023, 0.4542], ["Ga", 0.7077, 0.2429, 0.4419], ["Ga", 0.4586, 0.4615, 0.4293], ["Ga", 0.8056, 0.8133, 0.4396], ["Sb", 0.1289, 0.3781, 0.4049], ["Sb", 0.3906, 0.1182, 0.4036], ["Sb", 0.1352, 0.8732, 0.3988], ["Sb", 0.366, 0.6287, 0.3969], ["Sb", 0.6214, 0.3755, 0.3929], ["Sb", 0.8696, 0.1445, 0.397], ["Sb", 0.6295, 0.8821, 0.4018], ["Sb", 0.8834, 0.6324, 0.4038], ["Ga", 0.0082, 0.2563, 0.3554], ["Ga", 0.2573, 0.0065, 0.3558], ["Ga", 0.0028, 0.7514, 0.3547], ["Ga", 0.2452, 0.4947, 0.3546], ["Ga", 0.4935, 0.2436, 0.353], ["Ga", 0.7529, 0.0038, 0.3549], ["Ga", 0.5062, 0.7524, 0.3559], ["Ga", 0.7568, 0.5094, 0.3552], ["Sb", 0.125, 0.125, 0.3098], ["Sb", 0.375, 0.375, 0.3098], ["Sb", 0.125, 0.625, 0.3098], ["Sb", 0.375, 0.875, 0.3098], ["Sb", 0.625, 0.125, 0.3098], ["Sb", 0.875, 0.375, 0.3098], ["Sb", 0.625, 0.625, 0.3098], ["Sb", 0.875, 0.875, 0.3098], ["Ga", 0.0, 0.0, 0.2656], ["Ga", 0.25, 0.25, 0.2656], ["Ga", 0.0, 0.5, 0.2656], ["Ga", 0.25, 0.75, 0.2656], ["Ga", 0.5, 0.0, 0.2656], ["Ga", 0.75, 0.25, 0.2656], ["Ga", 0.5, 0.5, 0.2656], ["Ga", 0.75, 0.75, 0.2656], ["Sb", 0.125, 0.375, 0.2213], ["Sb", 0.375, 0.125, 0.2213], ["Sb", 0.125, 0.875, 0.2213], ["Sb", 0.375, 0.625, 0.2213], ["Sb", 0.625, 0.375, 0.2213], ["Sb", 0.875, 0.125, 0.2213], ["Sb", 0.625, 0.875, 0.2213], ["Sb", 0.875, 0.625, 0.2213], ["Ga", 0.0, 0.25, 0.177], ["Ga", 0.25, 0.0, 0.177], ["Ga", 0.0, 0.75, 0.177], ["Ga", 0.25, 0.5, 0.177], ["Ga", 0.5, 0.25, 0.177], ["Ga", 0.75, 0.0, 0.177], ["Ga", 0.5, 0.75, 0.177], ["Ga", 0.75, 0.5, 0.177], ["Sb", 0.125, 0.125, 0.1328], ["Sb", 0.375, 0.375, 0.1328], ["Sb", 0.125, 0.625, 0.1328], ["Sb", 0.375, 0.875, 0.1328], ["Sb", 0.625, 0.125, 0.1328], ["Sb", 0.875, 0.375, 0.1328], ["Sb", 0.625, 0.625, 0.1328], ["Sb", 0.875, 0.875, 0.1328], ["Ga", 0.9984, 0.0022, 0.0891], ["Ga", 0.2448, 0.259, 0.0867], ["Ga", 0.9959, 0.5018, 0.0872], ["Ga", 0.2464, 0.7576, 0.0886], ["Ga", 0.4982, 0.0013, 0.0868], ["Ga", 0.7481, 0.2535, 0.0891], ["Ga", 0.4966, 0.5007, 0.0877], ["Ga", 0.7456, 0.7585, 0.0878], ["Sb", 0.1236, 0.3878, 0.0404], ["Sb", 0.3685, 0.1294, 0.042], ["Sb", 0.1251, 0.8848, 0.0427], ["Sb", 0.3693, 0.6335, 0.045], ["Sb", 0.6332, 0.3873, 0.044], ["Sb", 0.887, 0.1401, 0.0466], ["Sb", 0.6189, 0.8765, 0.0402], ["Sb", 0.8764, 0.6394, 0.0446], ["Ga", 0.0239, 0.2432, 0.9943], ["Ga", 0.219, 0.0309, 0.9966], ["Ga", 0.0327, 0.7308, 0.9997], ["Ga", 0.2222, 0.5518, 0.9986], ["Ga", 0.5319, 0.2308, 0.0077], ["Ga", 0.7715, 0.9996, 0.0085], ["Ga", 0.5083, 0.7162, 0.9954], ["Ga", 0.7295, 0.5456, 0.9997], ["N", 0.7454, 0.3085, 0.4882], ["N", 0.5988, 0.2359, 0.7882], ["O", 0.4348, 0.8198, 0.786], ["Al", 0.0119, 0.4246, 0.5343], ["O", 0.341, 0.3383, 0.5481], ["N", 0.913, 0.1715, 0.5942], ["O", 0.3337, 0.5794, 0.6865], ["O", 0.3507, 0.5611, 0.5114], ["O", 0.113, 0.1575, 0.6435], ["Al", 0.2038, 0.1143, 0.6808], ["N", 0.7946, 0.0118, 0.9564], ["O", 0.2403, 0.9001, 0.8234], ["Al", 0.8169, 0.5064, 0.6685], ["Ti", 0.7503, 0.1363, 0.5978], ["Al", 0.1622, 0.896, 0.7143], ["O", 0.4393, 0.1148, 0.8488], ["Al", 0.3789, 0.5106, 0.7286], ["O", 0.0414, 0.2825, 0.5276], ["N", 0.8456, 0.9266, 0.8798], ["O", 0.4823, 0.9481, 0.4915], ["Al", 0.1585, 0.1128, 0.9227], ["N", 0.6005, 0.0149, 0.815], ["Ti", 0.1012, 0.627, 0.5923], ["Al", 0.9633, 0.156, 0.8512], ["Al", 0.2929, 0.8392, 0.7822], ["O", 0.1706, 0.5288, 0.6303], ["O", 0.7568, 0.647, 0.6738], ["Al", 0.7155, 0.175, 0.5104], ["Ti", 0.1173, 0.8664, 0.6354], ["N", 0.2178, 0.0592, 0.875], ["Al", 0.1409, 0.3908, 0.7344], ["O", 0.3913, 0.237, 0.7659], ["O", 0.2808, 0.2952, 0.6258], ["O", 0.6955, 0.372, 0.8527], ["Al", 0.5797, 0.4502, 0.8766], ["O", 0.5321, 0.4534, 0.5423], ["Al", 0.6213, 0.3716, 0.8081], ["N", 0.9709, 0.5703, 0.6695], ["O", 0.3358, 0.6998, 0.6272], ["Al", 0.0596, 0.4517, 0.653], ["N", 0.8718, 0.4976, 0.8882], ["O", 0.3105, 0.4791, 0.8087], ["Al", 0.896, 0.0363, 0.7912], ["Al", 0.4837, 0.14, 0.6685], ["O", 0.1088, 0.1222, 0.977], ["Al", 0.8407, 0.3863, 0.8535], ["Al", 0.1322, 0.7512, 0.9269], ["O", 0.4993, 0.2699, 0.6362], ["N", 0.0404, 0.7426, 0.6195], ["Al", 0.6227, 0.4973, 0.723], ["Al", 0.8537, 0.5345, 0.5694], ["O", 0.8779, 0.3738, 0.6503], ["O", 0.2233, 0.8797, 0.6021], ["Al", 0.6739, 0.0979, 0.9363], ["Ti", 0.3098, 0.3715, 0.9232], ["O", 0.0546, 0.539, 0.8255], ["Al", 0.1291, 0.1666, 0.7773], ["Al", 0.3101, 0.5582, 0.6364], ["Al", 0.7019, 0.7027, 0.6286], ["O", 0.8222, 0.5727, 0.6156], ["Al", 0.4967, 0.7343, 0.7451], ["Al", 0.4904, 0.1364, 0.8008], ["O", 0.0544, 0.4489, 0.9264], ["O", 0.2577, 0.0095, 0.9452], ["O", 0.2266, 0.2083, 0.4927], ["Al", 0.6063, 0.6662, 0.9296], ["O", 0.3189, 0.2938, 0.836], ["O", 0.0445, 0.8915, 0.7395], ["O", 0.2583, 0.9807, 0.5178], ["Al", 0.1475, 0.0061, 0.8311], ["Al", 0.9785, 0.0989, 0.6371], ["N", 0.9899, 0.3031, 0.862], ["N", 0.6376, 0.574, 0.8915], ["Al", 0.6443, 0.9499, 0.6478], ["N", 0.6457, 0.1233, 0.4675], ["O", 0.9948, 0.5624, 0.561], ["O", 0.8444, 0.107, 0.5188], ["N", 0.1385, 0.6193, 0.4724], ["Al", 0.7591, 0.0501, 0.8689], ["Al", 0.3241, 0.7297, 0.6782], ["O", 0.4972, 0.422, 0.7279], ["N", 0.2728, 0.4776, 0.9561], ["O", 0.6226, 0.6479, 0.5914], ["N", 0.9487, 0.2759, 0.9472], ["N", 0.2078, 0.666, 0.5599], ["Al", 0.1683, 0.5336, 0.9191], ["O", 0.5498, 0.6625, 0.5094], ["O", 0.5107, 0.4378, 0.8303], ["N", 0.7786, 0.0625, 0.7548], ["N", 0.8968, 0.9076, 0.4655], ["Al", 0.3634, 0.8973, 0.5082], ["N", 0.8669, 0.8874, 0.7921], ["O", 0.8293, 0.4796, 0.9712], ["O", 0.3495, 0.1205, 0.6907], ["N", 0.6363, 0.9984, 0.8988], ["N", 0.8877, 0.3902, 0.8018], ["Al", 0.7447, 0.8942, 0.9173], ["Al", 0.5314, 0.9275, 0.7766], ["O", 0.9081, 0.1494, 0.6781], ["N", 0.6159, 0.6236, 0.9801], ["O", 0.8238, 0.7788, 0.6192], ["Al", 0.0961, 0.621, 0.7849], ["O", 0.452, 0.3937, 0.897], ["O", 0.9429, 0.4665, 0.4904], ["O", 0.4157, 0.7842, 0.7083], ["O", 0.4253, 0.9065, 0.8812], ["Al", 0.3009, 0.1563, 0.8478], ["N", 0.5899, 0.2078, 0.7021], ["O", 0.72, 0.224, 0.638], ["Al", 0.5263, 0.9983, 0.8632], ["N", 0.8734, 0.39, 0.5592], ["Ti", 0.6113, 0.5792, 0.5454], ["Al", 0.3958, 0.7579, 0.8907], ["Al", 0.9125, 0.3222, 0.6032], ["O", 0.3329, 0.7746, 0.479], ["O", 0.2533, 0.4637, 0.8832], ["O", 0.0564, 0.3574, 0.6095], ["O", 0.4049, 0.4759, 0.6145], ["O", 0.8281, 0.2821, 0.726], ["Al", 0.1793, 0.7866, 0.8485], ["O", 0.7242, 0.01, 0.6843], ["Al", 0.9131, 0.9756, 0.5125], ["N", 0.0643, 0.3539, 0.6932], ["O", 0.0931, 0.5223, 0.7471], ["O", 0.4491, 0.0422, 0.7636], ["Ti", 0.3991, 0.3387, 0.6018], ["N", 0.6185, 0.8425, 0.7465], ["O", 0.1815, 0.137, 0.7309], ["Al", 0.9313, 0.2897, 0.69], ["Al", 0.8128, 0.4167, 0.5095], ["N", 0.8775, 0.6948, 0.8544], ["O", 0.1859, 0.1866, 0.565], ["O", 0.7224, 0.7538, 0.9196], ["O", 0.3926, 0.6636, 0.8529], ["O", 0.4761, 0.7323, 0.9333], ["Al", 0.8904, 0.833, 0.8405], ["Al", 0.1977, 0.3018, 0.5308], ["N", 0.136, 0.3147, 0.7817], ["O", 0.2831, 0.4088, 0.7379], ["Al", 0.9367, 0.8135, 0.7519], ["Al", 0.3196, 0.084, 0.7461], ["Al", 0.9772, 0.5932, 0.8659], ["Al", 0.2923, 0.9472, 0.8995], ["Al", 0.52, 0.2768, 0.7421], ["O", 0.7448, 0.9847, 0.6095], ["O", 0.8886, 0.8952, 0.551], ["O", 0.5306, 0.0296, 0.6436], ["N", 0.2118, 0.7067, 0.8004], ["N", 0.0333, 0.0871, 0.8076], ["Al", 0.817, 0.3962, 0.7566], ["N", 0.2032, 0.2578, 0.9189], ["Ti", 0.7554, 0.1336, 0.7058], ["Al", 0.7503, 0.9072, 0.7549], ["Al", 0.7019, 0.1242, 0.7964], ["O", 0.8188, 0.8126, 0.7217], ["Al", 0.1551, 0.2508, 0.6091], ["Al", 0.987, 0.9357, 0.8987], ["O", 0.3943, 0.3755, 0.4684], ["Al", 0.2959, 0.7678, 0.5831], ["O", 0.1915, 0.7855, 0.6825], ["O", 0.9809, 0.9591, 0.6259], ["N", 0.247, 0.8019, 0.8977], ["Al", 0.4124, 0.693, 0.5111], ["Al", 0.3713, 0.4248, 0.8518], ["O", 0.5906, 0.1645, 0.9676], ["O", 0.248, 0.108, 0.8005], ["O", 0.6009, 0.6385, 0.7244], ["Al", 0.0644, 0.3098, 0.9102], ["O", 0.9821, 0.6791, 0.7584], ["Al", 0.3413, 0.6209, 0.8082], ["Al", 0.7747, 0.627, 0.8844], ["Al", 0.1804, 0.0907, 0.5234], ["O", 0.1584, 0.4436, 0.5289], ["O", 0.0394, 0.058, 0.5219], ["Al", 0.8669, 0.9017, 0.5989], ["Al", 0.9092, 0.432, 0.9358], ["O", 0.849, 0.5008, 0.7239], ["Al", 0.8924, 0.1393, 0.9325], ["O", 0.0518, 0.8756, 0.8535], ["O", 0.7569, 0.5472, 0.5305], ["Ti", 0.0303, 0.3856, 0.8159], ["O", 0.6693, 0.1754, 0.5588], ["Al", 0.6243, 0.3059, 0.6625], ["Al", 0.9598, 0.1706, 0.541], ["Al", 0.4115, 0.429, 0.5168], ["O", 0.6755, 0.4373, 0.6787], ["O", 0.2667, 0.9371, 0.7456], ["N", 0.0056, 0.0873, 0.9011], ["N", 0.1356, 0.6568, 0.9696], ["O", 0.1543, 0.9825, 0.6746], ["O", 0.7719, 0.1654, 0.9051], ["O", 0.6798, 0.4374, 0.7665], ["Al", 0.2921, 0.3435, 0.7864], ["O", 0.0319, 0.8485, 0.9358], ["O", 0.4114, 0.6166, 0.7624], ["Al", 0.9747, 0.5723, 0.722], ["O", 0.0989, 0.6444, 0.8911], ["Al", 0.9143, 0.6789, 0.639], ["Al", 0.2049, 0.578, 0.517], ["O", 0.639, 0.8081, 0.6582], ["O", 0.3925, 0.7973, 0.5473], ["Al", 0.6896, 0.7509, 0.7052], ["N", 0.8229, 0.1238, 0.8293]]}, "structure_after_r2scan": {"lattice_angstrom": [[12.272, 0.0, 0.0], [0.0, 12.272, 0.0], [0.0, 0.0, 34.66]], "sites_fractional": [["Ga", 0.971, 0.9797, 0.4278], ["Ga", 0.2801, 0.2567, 0.446], ["Ga", 0.0246, 0.5261, 0.4508], ["Ga", 0.219, 0.7144, 0.4459], ["Ga", 0.5388, 0.0147, 0.4541], ["Ga", 0.7019, 0.2358, 0.4408], ["Ga", 0.4545, 0.4578, 0.4296], ["Ga", 0.8019, 0.8058, 0.4381], ["Sb", 0.1273, 0.3736, 0.4048], ["Sb", 0.3886, 0.1153, 0.4034], ["Sb", 0.1349, 0.8714, 0.3995], ["Sb", 0.3643, 0.6258, 0.3967], ["Sb", 0.6189, 0.3742, 0.3932], ["Sb", 0.8681, 0.1418, 0.3974], ["Sb", 0.6276, 0.8786, 0.4013], ["Sb", 0.8834, 0.6282, 0.4034], ["Ga", 0.006, 0.2536, 0.3552], ["Ga", 0.2557, 0.005, 0.3556], ["Ga", 0.0021, 0.7509, 0.3549], ["Ga", 0.2436, 0.4918, 0.3546], ["Ga", 0.4914, 0.2425, 0.3531], ["Ga", 0.7518, 0.0014, 0.3549], ["Ga", 0.5054, 0.7505, 0.3556], ["Ga", 0.7555, 0.5083, 0.3551], ["Sb", 0.125, 0.125, 0.3098], ["Sb", 0.375, 0.375, 0.3098], ["Sb", 0.125, 0.625, 0.3098], ["Sb", 0.375, 0.875, 0.3098], ["Sb", 0.625, 0.125, 0.3098], ["Sb", 0.875, 0.375, 0.3098], ["Sb", 0.625, 0.625, 0.3098], ["Sb", 0.875, 0.875, 0.3098], ["Ga", 0.0, 0.0, 0.2656], ["Ga", 0.25, 0.25, 0.2656], ["Ga", 0.0, 0.5, 0.2656], ["Ga", 0.25, 0.75, 0.2656], ["Ga", 0.5, 0.0, 0.2656], ["Ga", 0.75, 0.25, 0.2656], ["Ga", 0.5, 0.5, 0.2656], ["Ga", 0.75, 0.75, 0.2656], ["Sb", 0.125, 0.375, 0.2213], ["Sb", 0.375, 0.125, 0.2213], ["Sb", 0.125, 0.875, 0.2213], ["Sb", 0.375, 0.625, 0.2213], ["Sb", 0.625, 0.375, 0.2213], ["Sb", 0.875, 0.125, 0.2213], ["Sb", 0.625, 0.875, 0.2213], ["Sb", 0.875, 0.625, 0.2213], ["Ga", 0.0, 0.25, 0.177], ["Ga", 0.25, 0.0, 0.177], ["Ga", 0.0, 0.75, 0.177], ["Ga", 0.25, 0.5, 0.177], ["Ga", 0.5, 0.25, 0.177], ["Ga", 0.75, 0.0, 0.177], ["Ga", 0.5, 0.75, 0.177], ["Ga", 0.75, 0.5, 0.177], ["Sb", 0.125, 0.125, 0.1328], ["Sb", 0.375, 0.375, 0.1328], ["Sb", 0.125, 0.625, 0.1328], ["Sb", 0.375, 0.875, 0.1328], ["Sb", 0.625, 0.125, 0.1328], ["Sb", 0.875, 0.375, 0.1328], ["Sb", 0.625, 0.625, 0.1328], ["Sb", 0.875, 0.875, 0.1328], ["Ga", 0.0005, 0.9981, 0.0887], ["Ga", 0.2456, 0.2569, 0.0868], ["Ga", 0.9952, 0.5004, 0.0876], ["Ga", 0.2482, 0.7553, 0.0884], ["Ga", 0.4986, 0.9988, 0.0865], ["Ga", 0.7498, 0.2513, 0.0893], ["Ga", 0.4979, 0.4982, 0.0876], ["Ga", 0.7454, 0.758, 0.0876], ["Sb", 0.1158, 0.3776, 0.0408], ["Sb", 0.3648, 0.1236, 0.0413], ["Sb", 0.1219, 0.8732, 0.0416], ["Sb", 0.3646, 0.6243, 0.0443], ["Sb", 0.632, 0.3798, 0.0438], ["Sb", 0.8829, 0.1316, 0.0458], ["Sb", 0.6111, 0.8662, 0.0389], ["Sb", 0.8723, 0.6329, 0.0443], ["Ga", 0.0205, 0.2287, 0.9942], ["Ga", 0.2172, 0.0191, 0.9968], ["Ga", 0.0304, 0.7152, 0.9988], ["Ga", 0.2176, 0.533, 0.9995], ["Ga", 0.5327, 0.2195, 0.0086], ["Ga", 0.7657, 0.9885, 0.009], ["Ga", 0.5038, 0.6977, 0.9936], ["Ga", 0.7292, 0.5328, 0.9997], ["N", 0.7411, 0.2983, 0.4872], ["N", 0.5966, 0.2123, 0.7874], ["O", 0.4277, 0.7978, 0.7856], ["Al", 0.0081, 0.4113, 0.5335], ["O", 0.3379, 0.3276, 0.5479], ["N", 0.9077, 0.1555, 0.5931], ["O", 0.3288, 0.5571, 0.6863], ["O", 0.3473, 0.5514, 0.5116], ["O", 0.1083, 0.1359, 0.6423], ["Al", 0.1959, 0.0926, 0.6809], ["N", 0.7925, 0.9931, 0.9565], ["O", 0.2329, 0.8746, 0.8244], ["Al", 0.8109, 0.4866, 0.6684], ["Ti", 0.745, 0.1189, 0.5963], ["Al", 0.1546, 0.8723, 0.7145], ["O", 0.4354, 0.0937, 0.8481], ["Al", 0.3728, 0.4878, 0.7286], ["O", 0.0385, 0.2697, 0.5275], ["N", 0.8416, 0.9058, 0.8805], ["O", 0.4768, 0.9383, 0.4912], ["Al", 0.1548, 0.0952, 0.9227], ["N", 0.5941, 0.9924, 0.8142], ["Ti", 0.0979, 0.6076, 0.5924], ["Al", 0.9594, 0.1336, 0.8519], ["Al", 0.2853, 0.8147, 0.7832], ["O", 0.1676, 0.5089, 0.6302], ["O", 0.7517, 0.6276, 0.6734], ["Al", 0.7117, 0.1644, 0.5089], ["Ti", 0.1106, 0.8481, 0.6353], ["N", 0.2126, 0.0388, 0.8749], ["Al", 0.1345, 0.3662, 0.7344], ["O", 0.39, 0.2184, 0.767], ["O", 0.2718, 0.2833, 0.6264], ["O", 0.6914, 0.348, 0.8525], ["Al", 0.5755, 0.4275, 0.8765], ["O", 0.5326, 0.4451, 0.5388], ["Al", 0.6171, 0.3477, 0.8081], ["N", 0.9662, 0.55, 0.6695], ["O", 0.3301, 0.6798, 0.6272], ["Al", 0.0562, 0.4326, 0.6533], ["N", 0.8666, 0.475, 0.8875], ["O", 0.3062, 0.4559, 0.809], ["Al", 0.8913, 0.0119, 0.7921], ["Al", 0.476, 0.1182, 0.6687], ["O", 0.1061, 0.1082, 0.9768], ["Al", 0.837, 0.3625, 0.8537], ["Al", 0.1299, 0.7338, 0.9275], ["O", 0.4904, 0.2492, 0.6367], ["N", 0.0361, 0.7234, 0.6194], ["Al", 0.6168, 0.4761, 0.7229], ["Al", 0.8488, 0.5198, 0.5689], ["O", 0.87, 0.3544, 0.65], ["O", 0.2178, 0.8631, 0.6028], ["Al", 0.6718, 0.0792, 0.9369], ["Ti", 0.3055, 0.3532, 0.9237], ["O", 0.0495, 0.5147, 0.826], ["Al", 0.1245, 0.1403, 0.778], ["Al", 0.3071, 0.5375, 0.6361], ["Al", 0.6984, 0.684, 0.6281], ["O", 0.8173, 0.5544, 0.6154], ["Al", 0.4906, 0.7121, 0.745], ["Al", 0.4856, 0.1142, 0.7998], ["O", 0.0508, 0.4342, 0.924], ["O", 0.2543, 0.9929, 0.9453], ["O", 0.2225, 0.1982, 0.4918], ["Al", 0.603, 0.645, 0.9289], ["O", 0.31, 0.2708, 0.8365], ["O", 0.0362, 0.8666, 0.739], ["O", 0.253, 0.9691, 0.5178], ["Al", 0.1369, 0.9764, 0.8338], ["Al", 0.9721, 0.0802, 0.6361], ["N", 0.9859, 0.2809, 0.8617], ["N", 0.6334, 0.5526, 0.8905], ["Al", 0.6382, 0.9312, 0.6475], ["N", 0.6398, 0.1155, 0.4659], ["O", 0.9905, 0.5469, 0.561], ["O", 0.8407, 0.0963, 0.5166], ["N", 0.1354, 0.6117, 0.4718], ["Al", 0.7577, 0.0312, 0.8705], ["Al", 0.3181, 0.7079, 0.6783], ["O", 0.4916, 0.4002, 0.7274], ["N", 0.2691, 0.4578, 0.9571], ["O", 0.6201, 0.6331, 0.5899], ["N", 0.9458, 0.2608, 0.9466], ["N", 0.2025, 0.6515, 0.5602], ["Al", 0.1665, 0.5183, 0.9207], ["O", 0.5475, 0.6554, 0.5077], ["O", 0.5059, 0.4135, 0.8303], ["N", 0.7749, 0.0384, 0.7552], ["N", 0.8934, 0.8996, 0.4637], ["Al", 0.3592, 0.8865, 0.509], ["N", 0.8606, 0.8633, 0.793], ["O", 0.8349, 0.4734, 0.9713], ["O", 0.3414, 0.098, 0.6906], ["N", 0.6339, 0.9808, 0.8988], ["N", 0.883, 0.3656, 0.8014], ["Al", 0.7407, 0.8748, 0.9183], ["Al", 0.5243, 0.9051, 0.7763], ["O", 0.901, 0.129, 0.6771], ["N", 0.612, 0.6046, 0.9795], ["O", 0.8207, 0.7601, 0.6184], ["Al", 0.0899, 0.5966, 0.7854], ["O", 0.4487, 0.3702, 0.8971], ["O", 0.941, 0.4544, 0.4894], ["O", 0.4116, 0.7614, 0.7076], ["O", 0.4223, 0.8874, 0.8815], ["Al", 0.2964, 0.1315, 0.8465], ["N", 0.585, 0.1861, 0.7017], ["O", 0.7118, 0.2081, 0.6354], ["Al", 0.5235, 0.9785, 0.863], ["N", 0.8688, 0.3756, 0.5582], ["Ti", 0.6105, 0.5701, 0.5429], ["Al", 0.392, 0.7394, 0.891], ["Al", 0.9059, 0.3067, 0.6025], ["O", 0.3293, 0.7649, 0.4795], ["O", 0.251, 0.4453, 0.8839], ["O", 0.0499, 0.3401, 0.6096], ["O", 0.4038, 0.4577, 0.6137], ["O", 0.8221, 0.2603, 0.7256], ["Al", 0.1756, 0.7577, 0.8503], ["O", 0.7163, 0.9915, 0.6843], ["Al", 0.9085, 0.9639, 0.5113], ["N", 0.0581, 0.3319, 0.6927], ["O", 0.0857, 0.4971, 0.7478], ["O", 0.4431, 0.0201, 0.7626], ["Ti", 0.3914, 0.3199, 0.6022], ["N", 0.612, 0.8211, 0.7461], ["O", 0.1736, 0.112, 0.7311], ["Al", 0.9241, 0.2694, 0.6891], ["Al", 0.81, 0.4057, 0.5083], ["N", 0.8747, 0.672, 0.855], ["O", 0.1842, 0.1742, 0.5644], ["O", 0.7171, 0.7345, 0.919], ["O", 0.3855, 0.6463, 0.8527], ["O", 0.4723, 0.7118, 0.9332], ["Al", 0.8852, 0.8106, 0.8418], ["Al", 0.1949, 0.2903, 0.5306], ["N", 0.1295, 0.2894, 0.7816], ["O", 0.2766, 0.3861, 0.738], ["Al", 0.9295, 0.7887, 0.7527], ["Al", 0.3107, 0.0564, 0.7467], ["Al", 0.9749, 0.5704, 0.8666], ["Al", 0.2894, 0.9291, 0.9001], ["Al", 0.5158, 0.2558, 0.742], ["O", 0.7387, 0.9673, 0.6093], ["O", 0.8806, 0.8853, 0.5501], ["O", 0.5235, 0.0094, 0.6431], ["N", 0.2059, 0.6822, 0.8006], ["N", 0.029, 0.0618, 0.8088], ["Al", 0.8109, 0.3744, 0.7563], ["N", 0.199, 0.2406, 0.9192], ["Ti", 0.7504, 0.1118, 0.7071], ["Al", 0.7442, 0.8839, 0.7554], ["Al", 0.6972, 0.0999, 0.7968], ["O", 0.8124, 0.7896, 0.7224], ["Al", 0.1488, 0.2336, 0.609], ["Al", 0.9811, 0.9154, 0.9003], ["O", 0.3881, 0.369, 0.4674], ["Al", 0.2917, 0.7524, 0.5838], ["O", 0.1857, 0.7639, 0.6823], ["O", 0.9743, 0.9406, 0.625], ["N", 0.245, 0.7838, 0.8989], ["Al", 0.4098, 0.6828, 0.5109], ["Al", 0.3663, 0.3997, 0.852], ["O", 0.5962, 0.1472, 0.9704], ["O", 0.2467, 0.0844, 0.799], ["O", 0.5953, 0.6172, 0.7243], ["Al", 0.0618, 0.2936, 0.9099], ["O", 0.9758, 0.6548, 0.7589], ["Al", 0.336, 0.5977, 0.8085], ["Al", 0.7711, 0.6033, 0.8842], ["Al", 0.1761, 0.0801, 0.5226], ["O", 0.1547, 0.4319, 0.5273], ["O", 0.0352, 0.0466, 0.5206], ["Al", 0.8599, 0.8844, 0.5981], ["Al", 0.9065, 0.4152, 0.9357], ["O", 0.8427, 0.4786, 0.7235], ["Al", 0.8898, 0.1216, 0.9336], ["O", 0.0475, 0.8544, 0.8551], ["O", 0.7564, 0.537, 0.5291], ["Ti", 0.0257, 0.3619, 0.8157], ["O", 0.665, 0.1588, 0.5573], ["Al", 0.6175, 0.2853, 0.6621], ["Al", 0.9547, 0.1581, 0.5397], ["Al", 0.408, 0.4191, 0.5165], ["O", 0.6691, 0.4168, 0.6784], ["O", 0.259, 0.911, 0.7461], ["N", 0.0013, 0.0669, 0.9017], ["N", 0.1316, 0.6357, 0.9683], ["O", 0.1448, 0.9611, 0.6754], ["O", 0.77, 0.1469, 0.9057], ["O", 0.674, 0.4155, 0.7664], ["Al", 0.2874, 0.3203, 0.7865], ["O", 0.0272, 0.828, 0.9372], ["O", 0.4049, 0.5939, 0.7624], ["Al", 0.9687, 0.5496, 0.7221], ["O", 0.0997, 0.6298, 0.8893], ["Al", 0.9097, 0.6597, 0.6394], ["Al", 0.2013, 0.567, 0.5162], ["O", 0.6356, 0.7893, 0.6578], ["O", 0.388, 0.7848, 0.5479], ["Al", 0.6828, 0.7304, 0.7052], ["N", 0.8188, 0.1006, 0.8297]]}, "definitions": "The barrier for holes is the channel's valence edge less the insulator's, and that for electrons is the insulator's conduction edge less the channel's. By our own rule, the glass's valence edge passes over one filled level for every 20 anions, which in oxides usually puts it 0.2 to 0.7 eV under the highest, and with nitrogen can put it further. Its conduction edge passes over up to as many empty levels that are spread over fewer than ten atoms.", "run_times": ["r²SCAN and HSE06 on the channel's crystal in our DFT code (8 atoms): 64 s on 16 vCPUs (AMD EPYC).", "melt, quench and vibrations of the glass with PET-MAD, 6 runs (122 atoms): 1,543 to 2,869 s each on 4 vCPUs (AMD EPYC, Intel Xeon).", "r²SCAN relaxation of the glass in our DFT code, 6 runs (122 atoms): 136 to 544 s each on 16 vCPUs (AMD EPYC).", "levels of the glass in our DFT code, once with HSE06 and twice with dielectric-dependent PBE0, 6 runs (122 atoms): 207 to 402 s each on 16 vCPUs (AMD EPYC, Intel Xeon).", "melt and quench of the insulator on the channel with PET-MAD, 10 runs (291 atoms): 600 to 1,730 s each on 16 vCPUs (AMD EPYC, Intel Xeon).", "r²SCAN relaxation of the stack in our DFT code, 10 runs (291 atoms): 300 to 833 s each on 16 vCPUs (AMD EPYC, Intel Xeon)."]}